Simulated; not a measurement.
{"formula": "Sr4AlP4", "space_group": "P4_2/nmc", "property": "relaxed structure and formation energy", "method": {"name": "r²SCAN+rVV10", "program": "dft"}, "notes": ["A learned potential took the relaxation's first steps, and DFT finished it. No distortion of lower symmetry was looked for, except any that an order of spins or orbitals brings, so the crystal may be unstable against one.", "The hull is built from a list of measured and predicted phases of these elements, in the same method. Most of those were relaxed by a learned potential and then loosely by DFT, which in a few left the potential's cell as it was.", "The states at the Fermi level are averaged over about 0.1 eV.", "The formation energy is relative to fcc Sr (ferromagnetic in r²SCAN+rVV10, unlike the real metal; the moments lower that metal by about 8 meV per Sr atom), fcc Al and black P (measured enthalpies usually start from red P or else from white P, which lies higher).", "Our list of phases has no other structure of this formula, so none was compared."], "values": {"formation_energy_eV_per_atom": -1.172, "energy_above_hull_meV_per_atom": 90, "cohesive_energy_eV_per_atom": 4.03, "band_gap_eV": 0.0, "states_at_fermi_level_per_eV_per_atom": 0.68, "unenhanced_sommerfeld_coefficient_mJ_per_K2_per_mol_of_atoms": 1.61, "density_g_per_cm3": 3.41, "volume_Å3_per_atom": 27.16, "magnetic_order": "none", "dimensions_of_bonding": 3, "is_polar": false, "nearest_neighbours_Å": {"Al–P": 2.39, "Sr–P": 3.11}, "neighbours": {"Sr": "6 P (3 at 3.11, 2 at 3.18 and 1 at 3.34 Å) and 1 Al at 3.11 Å [SrP₆ octahedron, angles 72 to 99°]", "Al": "4 P at 2.39 Å [AlP₄ tetrahedron, angles 107 to 114°]", "P": "1 Al at 2.39 Å and 6 Sr (3 at 3.11, 2 at 3.18 and 1 at 3.34 Å)"}, "lowest_mixture_of_other_formulas": [{"formula": "Sr3AlP3", "space_group": "Cmce", "share_of_atoms": 0.778, "formation_energy_eV_per_atom": -1.263, "structure_is_by_analogy": true}, {"formula": "SrP", "space_group": "P-62m", "share_of_atoms": 0.222, "formation_energy_eV_per_atom": -1.258, "structure_is_from": "the Materials Project"}], "energy_above_that_mixture_meV_per_atom": 90}, "structure": {"origin_choice": 2, "cell": {"a": 8.738, "c": 6.402}, "sites": [["Sr", "8g", 0.25, 0.02, 0.5662], ["Al", "2a", 0.75, 0.25, 0.75], ["P", "8g", 0.25, 0.5206, 0.0481]], "relaxed_in": "r²SCAN+rVV10", "before_relaxation": {"source": "a calculated one from the Alexandria database", "space_group": "P4_2/nmc", "origin_choice": 2, "cell": {"a": 8.788, "c": 6.441}, "sites": [["Sr", "8g", 0.25, 0.0196, 0.5657], ["Al", "2a", 0.75, 0.25, 0.75], ["P", "8g", 0.25, 0.5204, 0.0478]]}}, "notes_on_the_results": {"notes": ["Through its 6 P, Sr shares a face with 1 Al, edges with 12 Sr, and corners with 6 Sr (Sr–P–Sr 166 to 167°) and 3 Al. Through its 4 P, Al shares faces with 4 Sr, and corners with 12 Sr.", "No lower state came from starting with parallel or opposed spins. The first, coarse run had moments, which died in the relaxation."], "on_the_method": {"known_error": "On compounds with a large volume per atom in our tests, it missed measured formation enthalpies by 0.06 eV per atom and volumes by 1.7% on average. Its competing phases and elements may have used any of our builds. Put on one zero, their energies agreed within 0.13 meV per atom in nine of ten, but about one magnetic run in fifty ended in another state."}}, "run_times": {"relaxation_and_ground_state": ["The learned potential PET-MAD, first guess at the structure, which DFT may not use (18 atoms): 16 s on 4 vCPUs (AMD EPYC).", "r²SCAN+rVV10 single point, 2 runs (18 atoms): 22 s (72 k-points, light settings) and 34 s (24 k-points, spin-polarised) on 4 vCPUs (Intel Xeon).", "r²SCAN+rVV10 single point, 8 runs (18 atoms): from 7 s (72 k-points, spin-polarised, light settings) to 17 s (180 k-points) on 16 vCPUs, summing to 95 s.", "r²SCAN+rVV10 relaxation, 2 runs (18 atoms, 72 k-points, spin-polarised, 5 steps): 13 to 18 s each on 16 vCPUs (AMD EPYC).", "r²SCAN+rVV10 single point with band energies (18 atoms, 96 k-points, bands at 58 k-points): 8 s on 16 vCPUs (AMD EPYC).", "Together these used 41 vCPU-minutes."]}}